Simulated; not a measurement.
{"formula": "SrCa2Pd2", "space_group": "C2/c", "property": "optical response and colour of a metal", "method": {"name": "r²SCAN", "program": "dft", "known_error": "In our tests on 21 metals, its reflectance near 633 nm missed the measured one by 4 percentage points in the median, but by 19 to 28 in copper, TiN and AuAl₂, and in an earlier test by 38 in VN."}, "notes": ["The spectrum is that of independent particles, without local fields or spin–orbit coupling. The free electrons' damping isn't calculated, but taken as 0.1 eV. The transitions between bands are smeared by 0.1 eV, and their lifetimes, which would smooth peaks and dips, are left out.", "A reflectance is a flat surface's at normal incidence, and the colour is that of its mirror reflection in daylight. They and ε are means over polarisations. The film is free-standing and has that mean ε, and the sunlight is AM1.5G. The sphere is far smaller than the wavelength, and a value for a range is a mean over photon energy.", "The lowest plasmon is taken as the first energy at which ε₁ rises through zero with an ε₂ under 2, or under 5 if that zero is sharp. The strongest peak of energy loss can lie far higher. Over 8 eV ε₁ often grazes zero, so the plasmon can be many eV wide, and another zero could have counted. Its energy hasn't been tested against measurement."], "values": {"unscreened_plasma_energy_of_free_electrons_eV": 2.82, "least_unscreened_plasma_energy_over_polarisations_eV": 2.37, "polarisation_of_plasmon_and_onset": "in the direction in which the crystal conducts best", "lowest_plasmon_eV": 9.13, "interband_onset_eV": null, "reflectance_percent": {"450 nm": 40, "550 nm": 52, "633 nm": 60, "650 nm": 61}, "permittivity_at_633_nm": {"ε1": -6.1, "ε2": 8.2}, "interband_ε2": {"0.5 eV": 65, "0.75 eV": 38, "1 eV": 29, "1.25 eV": 20, "1.5 eV": 15, "2 eV": 7.8, "3 eV": 5.2, "5 eV": 3.3}, "plasmonic_quality_−ε1/ε2_at_633_nm": 0.75, "colour_CIELAB": {"L*": 77, "a*": 3, "b*": 13, "C*": 13}, "sunlight_absorbed_by_an_opaque_piece_percent": 41, "daylight_through_a_10_nm_film_percent": 51, "width_of_hyperbolic_range_eV": 0.0, "absorption_of_a_small_sphere_in_water_um2_per_um3": {"400 to 700 nm": 39, "700 to 1350 nm": 7.4}, "mean_interband_ε2_from_800_to_2500_nm": 30}, "structure": {"cell": {"a": 13.365, "b": 6.3, "c": 8.206, "beta": 122.75}, "sites": [["Sr", "4e", 0, 0.1376, 0.25], ["Ca", "8f", 0.1971, 0.3934, 0.7848], ["Pd", "8f", 0.0617, 0.3294, 0.9573]], "relaxed_in": "r²SCAN", "starting_structure": "a calculated one from the Alexandria database"}, "ground_state": {"method": "r²SCAN", "program": "dft", "energy_above_hull_meV_per_atom": 77, "magnetic_order": "none"}, "notes_on_the_results": {"notes": ["The free electrons' plasma energy is 2.82 eV (3.1 perpendicular to the ab plane, 2.9 along b and 2.4 along a). The plasmon is given for light polarised in the direction in which the crystal conducts best. That polarisation's ε₁ first rises through zero at 6.14 eV, but with an ε₂ of 2.5 that is too damped to count as a plasmon. With such a loss a zero counts only if its width is under a fifth of its energy, and this one's width is more than that energy. The lowest zero that is sharp, or has little loss, is the plasmon at 9.13 eV.", "For light polarised in the direction in which the crystal conducts best, the ε₂ of the transitions between bands is already over 1 at 0.3 eV, the lowest energy that is looked at, so no onset is given. A clear window, in which it stays under 1 just above the plasmon, is looked for only where the plasmon lies under 5 eV.", "At 633 nm, depending on the polarisation, the reflectance runs from 55 to 63%, a contrast of 8 points.", "The absorption of a small sphere of it in water has no strong, clear peak between 0.5 and 5 eV, but rises to 89 μm² per μm³ by 5 eV. The sphere's plasmon needs ε₁ near −3.5 and a small ε₂.", "From 3.00 eV to 4.31 eV, ε₁ is negative for one polarisation and positive for another, and that is the widest of several such stretches. But to count as hyperbolic it has to be larger in size than ε₂ in both, and no such range is 0.05 eV wide. Within that stretch it comes nearest at 3.64 eV, where ε is −1.5 + 4.7i at 21° from c and 1.2 + 5.2i at 11° from a."]}, "run_times": {"this_property": ["r²SCAN single point with independent-particle optics (10 atoms, 240 k-points, 60-point k-mesh for the optics, 197 bands, k·p interpolation between the k-points): 94 s on 16 vCPUs (Intel Xeon)."]}}